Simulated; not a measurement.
{"formula": "RbSnAs", "space_group": "P3m1", "property": "effective masses", "method": {"name": "r²SCAN+rVV10 without spin–orbit coupling or phonons, as the bare bands' conductivity masses, averaged over each edge's carriers at 300 K", "program": "The DFT code and BoltzTraP2 26.3.1", "known_error": "In our tests against HSE06 with spin–orbit coupling, r²SCAN's mean masses were 8% off for the electrons of 12 semiconductors and 13% off for the holes of nine, which were mostly too light."}, "notes": ["A carrier's mass is the harmonic mean over directions.", "The distance to the next band is the least at one k-point, among the states within 0.1 eV of the edge.", "Spin–orbit coupling on its heavy atoms can change the masses markedly.", "Coordinates of k are in the reciprocal axes of the conventional cell."], "caution": "Some of these results are doubtful; see the notes after them.", "structure": {"cell": {"a": 4.153, "c": 6.653}, "sites": [["Rb", "1a", 0, 0, 0], ["Sn", "1b", "1/3", "2/3", 0.4428], ["As", "1c", "2/3", "1/3", 0.6392]], "relaxed_in": "r²SCAN+rVV10", "starting_structure": "a calculated one from the Alexandria database"}, "values": {"electron_mass_mₑ": 0.13, "electron_masses_by_direction_mₑ": {"in the ab plane": 0.12, "along c": 0.14}, "electron_density_of_states_mass_mₑ": 0.12, "effective_density_of_conduction_states_at_300_K_per_cm3": 1e+18, "conduction_bottom_at": "A", "distance_to_the_next_conduction_band_eV": 2.02, "hole_mass_mₑ": 0.38, "hole_masses_by_direction_mₑ": {"in the ab plane": 1.3, "along c": 0.16}, "hole_density_of_states_mass_mₑ": 1.2, "effective_density_of_valence_states_at_300_K_per_cm3": 3.1e+19, "valence_top_at": "near k = (0.05, 0, 0.5)", "distance_to_the_next_valence_band_eV": 0.74}, "ground_state": {"method": "r²SCAN+rVV10", "program": "dft", "energy_above_hull_meV_per_atom": 12, "magnetic_order": "none"}, "notes_on_the_results": {"notes": ["HSE06 puts the valence top at A, so the holes' masses may differ from these.", "The remaining notes are on the crystal's structure and ground state.", "The crystal lies 12 meV per atom above another structure of this formula, one built by analogy with a form of KSnAs, in space group P6_3mc.", "At its size, the gap in r²SCAN+rVV10 is typically 20 to 40% too narrow, by our tests, and can be under half the real one."]}, "run_times": {"this_property": ["r²SCAN+rVV10 single point with band energies, 6 runs (3 atoms, 288 k-points): from 9 s (bands at 1 k-point) to 20 s (bands at 320 k-points) on 4 vCPUs (Intel Xeon), summing to 91 s.", "BoltzTraP2, band interpolation and Boltzmann transport (3 atoms, 2 bands, 367 irreducible k-points): 7 s on 4 vCPUs (Intel Xeon).", "Together these used 6.5 vCPU-minutes."]}}